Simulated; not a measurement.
{"material": "amorphous Ge₁₅S₆₈Te₁₇", "family": "selector and phase-change alloys", "design": {"base": "S", "second": "Te", "second_percent": 17, "third": "Ge", "third_percent": 15, "fourth": null, "fourth_percent": 0}, "nominal_atomic_percent": {"Ge": 15.0, "S": 68.0, "Te": 17.0}, "method": "One cell of this glass, which learned potentials quenched from the melt and DFT then relaxed. One cell's values scatter about the glass's. The melts were cooled under a load, which was chosen to bring six trial glasses near their measured densities. So fast a quench leaves more disorder than a real glass has, and the composition may really crystallise or unmix. VASP then calculated the cells in r²SCAN+rVV10 at one k-point, without spin. A cell counts as relaxed if no force is over 0.15 eV/Å. A learned potential proposes how the ions follow a strain or a field, and directions in which it slides are pinned. That can leave one cell's modulus a fifth too high. The moduli are Voigt's averages, an upper bound. Neighbours are counted within 0.4 Å of the sum of their covalent radii but not across four-membered rings, and their means are over the atoms. The mean bond length averages each kind of bond's median. The formation energy is from the elements' crystals and molecules, whose runs had their own cutoff and k-meshes, with no correction. The electrons' responses are plain r²SCAN's. The spectrum is of independent electrons on a finer mesh, with the empty bands raised by HSE06's shift. Tauc's line is fitted where α is 100,000 to 400,000 per cm. The index is at 1550 nm, from that spectrum alone. The index leaves out the defects' absorption, below the Tauc gap or under 0.25 eV in r²SCAN. A nearly gapless cell's index can be a fifth from the others'.", "check_against_measurements": {"summary": "Against measurements on chalcogenide films and glasses, this method's mean error, and its root-mean-square error in a change, were: density 3% low and 4% (32 cases, and 1 with no value); Young's modulus 14% low and 20% (32 cases); index 7% high and 11% (18 cases); dielectric constant κ 4% high and 24% (8 cases, and 2 with no value); Tauc gap 22% low and 29% (27 cases). Over amorphous materials of all sorts, they were 1% high and 2% for 50 bond lengths, and 1% high and 13% for 53 coordination numbers. Between like materials the Tauc gap did no better than predicting no change. There were too few cases to judge dielectric constant κ. No formation energy or thermal conductivity was compared.", "properties": {"density": {"bar": "met", "least_change_taken_as_resolved": "10%"}, "Young's modulus": {"bar": "missed, with an error in a change of 20%, against a bar of 13% and 44% for predicting no change", "least_change_taken_as_resolved": "22%"}, "refractive index": {"bar": "missed, with an error in a change of 11%, against a bar of 3.5% and 22% for predicting no change", "least_change_taken_as_resolved": "13%"}, "mean bond length": {"bar": "missed, with an error in a change of 2.7% among films, against a bar of 2% and 22% for predicting no change", "least_change_taken_as_resolved": "4%"}, "mean coordination number": {"bar": "missed, with an error in a change of 13% (15% among films), against a bar of 10% and 69% for predicting no change", "least_change_taken_as_resolved": "17%"}}, "failed": {"Tauc gap, between like materials": "an error in a change of 29%, against a bar of 9% and 24% for predicting no change"}}, "atoms_in_the_cell": {"Ge": 15, "S": 68, "Te": 17}, "density_g_per_cm3": 3.182, "youngs_modulus_gpa": 15.48, "mean_coordination": 2.32, "mean_bond_length_angstrom": 2.269, "formation_energy_ev_per_atom": -0.062, "refractive_index": 2.483, "tauc_gap_ev": 1.362, "bulk_modulus_gpa": 12.527, "shear_modulus_gpa": 5.981, "hse06_gap_between_levels_at_gamma_ev": 0.544, "failures": ["It gave no response to a field. Its gap in r²SCAN is under 0.25 eV, which is too narrow for a finite field."], "structure_from_the_learned_potential": {"cubic_cell_side_angstrom": 14.144, "positions_angstrom": {"Ge": [[2.058, 8.261, 3.78], [12.214, 10.565, 1.045], [10.287, 8.074, 13.93], [10.087, 2.313, 10.781], [0.325, 2.495, 1.772], [3.974, 6.499, 12.254], [2.637, 13.97, 1.136], [3.83, 0.114, 9.634], [3.615, 6.779, 0.943], [13.89, 9.994, 4.184], [12.464, 2.474, 13.084], [3.931, 3.017, 7.975], [2.093, 0.923, 4.449], [4.164, 12.559, 12.635], [10.791, 12.707, 6.492]], "S": [[0.345, 4.744, 1.804], [10.143, 11.62, 12.9], [13.197, 5.171, 0.262], [10.423, 3.321, 12.755], [10.414, 9.37, 1.582], [13.924, 4.16, 12.781], [5.341, 4.585, 8.794], [9.592, 12.394, 4.64], [0.533, 8.758, 9.819], [2.634, 13.277, 3.248], [7.007, 3.601, 1.2], [3.982, 4.316, 11.802], [1.295, 0.374, 6.451], [9.627, 6.04, 0.607], [9.631, 10.304, 4.58], [10.975, 6.331, 10.515], [2.189, 1.957, 0.698], [11.333, 12.35, 9.616], [3.74, 4.931, 2.147], [12.177, 1.968, 9.979], [2.0, 2.811, 9.101], [12.974, 12.237, 6.299], [12.556, 1.657, 1.005], [13.269, 11.57, 2.726], [5.439, 7.084, 13.831], [11.048, 7.563, 5.315], [10.379, 0.631, 7.185], [2.103, 6.586, 13.456], [13.991, 10.529, 9.205], [7.754, 9.526, 4.596], [5.654, 3.891, 10.712], [2.369, 12.677, 8.865], [2.842, 6.498, 4.867], [12.192, 8.278, 12.738], [4.563, 10.451, 13.021], [3.984, 7.838, 10.478], [3.427, 3.651, 5.87], [6.163, 6.559, 6.046], [10.01, 11.514, 8.22], [8.945, 9.51, 10.85], [4.965, 1.051, 7.988], [3.97, 2.142, 4.597], [8.897, 3.629, 9.425], [3.319, 8.703, 2.012], [2.623, 1.68, 10.703], [7.167, 9.963, 10.075], [5.362, 13.333, 10.93], [12.66, 10.197, 6.038], [5.536, 11.031, 2.726], [1.894, 10.205, 4.827], [12.323, 10.856, 10.483], [6.53, 12.693, 3.367], [1.349, 12.446, 0.093], [0.167, 1.864, 3.875], [6.993, 9.542, 2.679], [8.949, 0.436, 11.081], [4.673, 13.848, 0.248], [7.153, 1.802, 2.193], [1.922, 12.886, 12.313], [11.344, 1.774, 5.79], [12.811, 0.849, 11.599], [9.157, 6.375, 2.556], [13.523, 9.1, 14.09], [2.444, 12.819, 6.874], [11.606, 12.417, 14.071], [5.742, 13.232, 5.193], [14.02, 7.956, 3.343], [8.483, 8.321, 12.562]], "Te": [[7.581, 2.727, 5.961], [13.675, 4.798, 5.882], [6.081, 5.172, 2.784], [8.405, 0.728, 13.487], [11.336, 4.184, 7.243], [14.132, 6.898, 7.797], [2.773, 9.709, 11.373], [8.245, 5.445, 6.008], [4.889, 9.889, 7.274], [10.978, 6.994, 8.008], [8.712, 5.693, 10.758], [6.825, 8.169, 8.145], [6.655, 12.054, 7.094], [11.227, 5.719, 3.885], [2.831, 6.913, 7.243], [7.986, 12.198, 13.882], [9.105, 2.03, 3.814]]}}, "structure_relaxed_by_dft": {"cubic_cell_side_angstrom": 14.158, "positions_angstrom": {"Ge": [[2.113, 8.36, 3.815], [12.359, 10.49, 1.083], [10.463, 7.946, 14.044], [9.974, 2.186, 10.727], [0.213, 2.448, 1.704], [4.011, 6.425, 12.24], [2.613, 13.98, 1.136], [3.785, 0.045, 9.635], [3.479, 6.901, 0.89], [13.923, 10.035, 4.317], [12.449, 2.509, 12.944], [3.803, 2.975, 8.0], [2.0, 0.979, 4.395], [4.163, 12.541, 12.659], [10.793, 12.767, 6.517]], "S": [[0.289, 4.712, 1.706], [10.221, 11.659, 12.979], [13.172, 5.165, 0.161], [10.381, 3.317, 12.61], [10.514, 9.345, 1.614], [13.9, 4.201, 12.655], [5.21, 4.57, 8.791], [9.781, 12.347, 4.563], [0.431, 8.584, 9.879], [2.749, 13.36, 3.273], [6.808, 3.875, 1.284], [4.068, 4.222, 11.855], [1.261, 0.456, 6.432], [9.681, 5.956, 0.711], [9.669, 10.275, 4.637], [11.016, 6.156, 10.279], [2.108, 1.943, 0.655], [11.252, 12.242, 9.682], [3.518, 5.124, 2.227], [12.017, 1.703, 9.875], [1.907, 2.686, 9.195], [13.007, 12.316, 6.447], [12.457, 1.704, 0.865], [13.29, 11.562, 2.806], [5.386, 7.078, 13.888], [11.022, 7.5, 5.271], [10.174, 0.682, 7.113], [2.07, 6.558, 13.33], [0.014, 10.55, 9.609], [7.738, 9.621, 4.639], [5.687, 3.849, 10.661], [2.311, 12.696, 8.77], [3.079, 6.731, 4.971], [12.324, 8.276, 12.807], [4.629, 10.424, 13.087], [4.174, 7.806, 10.487], [3.25, 3.737, 5.932], [6.324, 6.716, 6.244], [9.938, 11.555, 8.215], [9.055, 9.359, 11.021], [4.899, 1.044, 7.985], [3.789, 2.333, 4.549], [8.921, 3.471, 9.209], [3.142, 8.858, 1.897], [2.642, 1.609, 10.78], [7.254, 9.734, 10.295], [5.335, 13.222, 10.889], [12.723, 10.282, 6.204], [5.632, 11.181, 2.688], [1.933, 10.303, 4.868], [12.252, 10.71, 10.486], [6.637, 12.841, 3.353], [1.367, 12.377, 0.164], [14.132, 1.602, 3.731], [7.042, 9.649, 2.706], [8.66, 0.426, 11.082], [4.649, 13.897, 0.213], [6.842, 2.023, 2.155], [1.908, 12.728, 12.366], [11.046, 1.879, 5.715], [12.776, 0.786, 11.553], [9.269, 6.387, 2.639], [13.679, 8.984, 0.03], [2.439, 12.927, 6.782], [11.831, 12.318, 14.03], [5.787, 13.313, 5.161], [14.052, 7.951, 3.554], [8.654, 8.108, 12.664]], "Te": [[7.3, 2.718, 5.972], [13.904, 4.855, 5.578], [5.818, 5.342, 2.924], [8.182, 0.692, 13.476], [11.831, 4.224, 7.157], [0.273, 7.12, 7.836], [2.96, 9.674, 11.424], [8.2, 5.346, 5.981], [5.108, 10.112, 7.445], [11.258, 7.058, 7.891], [8.722, 5.602, 10.38], [7.182, 8.375, 8.046], [6.859, 12.294, 7.078], [11.212, 5.476, 4.146], [3.097, 7.269, 7.335], [8.122, 12.181, 14.069], [8.759, 2.064, 3.753]]}}, "run_times": ["melt and quench on a learned NEP in LAMMPS, and an anneal on PET-MAD-S 1.6, 6 runs (100 atoms): 1,044 to 1,214 s each on 4 vCPUs (AMD EPYC).", "r²SCAN+rVV10 relaxation in VASP, 6 runs (100 atoms): 752 to 1,993 s each on 16 vCPUs (AMD EPYC, Intel Xeon).", "r²SCAN response to a field in VASP, 3 runs (100 atoms): 1,267 to 2,350 s each on 16 vCPUs (AMD EPYC, Intel Xeon).", "r²SCAN+rVV10 force constants in VASP, 3 runs (100 atoms): 550 to 746 s each on 16 vCPUs (AMD EPYC).", "r²SCAN+rVV10 elastic constants in VASP, 5 runs (100 atoms): 1,075 to 2,177 s each on 16 vCPUs (AMD EPYC).", "HSE06 levels in VASP, 4 runs (100 atoms): 177 to 268 s each on 16 vCPUs (AMD EPYC, Intel Xeon).", "r²SCAN optical spectrum in VASP, 4 runs (100 atoms): 528 to 980 s each on 16 vCPUs (AMD EPYC).", "r²SCAN response to a field in VASP, with no result: 156 s on 16 vCPUs (AMD EPYC)."]}